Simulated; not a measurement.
{"formula": "HgPdF4", "space_group": "P2_1/c", "property": "electric field gradients and quadrupole couplings", "method": {"name": "r²SCAN", "program": "dft", "known_error": "These runs use the DFT code's usual PAW data, as the ground state did."}, "notes": ["The gradients are for atoms at rest. Vzz is the tensor's principal value of largest size. A coupling is the size of eQVzz/h, for the isotope's tabulated quadrupole moment Q (Stone, IAEA, INDC(NDS)-0833, 2021). A site's number counts its element's sites in the structure's order.", "Spin–orbit coupling is left out, which can move the gradients at and beside Hg. In our tests it moved some heavy elements' by next to nothing, and Bi's in Bi₂Se₃ by over half.", "We haven't compared a gradient at Hg with measurement, so the known error doesn't cover it.", "The gradients are those of the magnetic state, whose order, uneven filling of the orbitals or slight distortion can give a site a gradient or an asymmetry that the structure's symmetry forbids. Where it makes a site's atoms differ, the largest is given. An NQR line leaves out the hyperfine field of that order, which would split it.", "The remaining notes are on the crystal's structure and ground state.", "With spin–orbit coupling a gap in r²SCAN is usually too narrow, so it needn't be nearer the real one than the gap without.", "r²SCAN can choose the wrong magnetic order, or give one to a crystal that really has none."], "caution": "Some of these results are doubtful; see the notes after them.", "structure": {"cell": {"a": 5.493, "b": 5.458, "c": 5.58, "beta": 92.07}, "sites": [["Hg", "2a", 0, 0, 0], ["Pd", "2d", 0.5, 0, 0.5], ["F", "4e", 0.1673, 0.1689, 0.3652], ["F", "4e", 0.3429, 0.6891, 0.3009]], "relaxed_in": "r²SCAN", "starting_structure": "a calculated one from the Materials Project"}, "values": {"sites": {"Hg": {"Vzz_1e21_V_per_m2": -21.3, "asymmetry": 0.95, "Vzz_axis": "towards a neighbouring F", "isotope": "201Hg", "quadrupole_coupling_size_MHz": 200, "highest_NQR_line_MHz": 114}, "Pd": {"Vzz_1e21_V_per_m2": null}, "F1": {"Vzz_1e21_V_per_m2": -10.7, "asymmetry": 0.69}, "F2": {"Vzz_1e21_V_per_m2": -8.62, "asymmetry": 0.85}}}, "ground_state": {"method": "r²SCAN", "program": "dft", "energy_above_hull_meV_per_atom": 14, "magnetic_order": "antiferromagnetic"}, "notes_on_the_results": {"notes": ["In 10²¹ V/m², Vzz comes out as −1.25 (asymmetry 0.99) at Pd. That isn't given as a value, since it's what is left of large parts that cancel, on which our codes have disagreed.", "Where the asymmetry is near 1, Vzz's sign and axis say little.", "The remaining notes are on the crystal's structure and ground state.", "Without a U, the gap in r²SCAN of a compound with moments on an open d shell can be several times too narrow."]}, "run_times": {"this_property": ["r²SCAN single point with electric field gradients (12 atoms, 250 k-points, spin-polarised): 73 s on 4 vCPUs (Intel Xeon)."]}}